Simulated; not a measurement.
{"formula": "Au5Bi", "space_group": "Cmmm", "property": "Bader charges", "method": {"name": "r²SCAN, with Bader's analysis of the density", "program": "our DFT code", "known_error": "In our tests on over 100 crystals, our DFT code's and VASP's mean charges of an element differed by 0.01 e in the median, and by about 0.3 e at most, in perchlorates, where our DFT code's match a calculation with all the electrons."}, "notes": ["Sites are numbered by element in the order of the structure's list, and are given only where an element's atoms differ by 0.05 e or more.", "A Bader charge is not an oxidation state: in a salt it's usually smaller, and in an alloy it also counts how the atoms share the space.", "Our own script averages the atoms' charges, and gives any maximum of the density on a bond between two like atoms of a non-metal or metalloid to those atoms.", "Electrons between the atoms, as in an electride, count as an atom's unless the density has a maximum there.", "The values leave out spin–orbit coupling."], "values": {"mean_charges_e": {"Au": -0.16, "Bi": 0.78}, "charges_of_unlike_sites_e": {"Au1": -0.24, "Au2": -0.14, "Au3": -0.13}, "mean_basin_volumes_Å3": {"Au": 19.4, "Bi": 20.0}}, "structure": {"cell": {"a": 4.464, "b": 12.425, "c": 4.212}, "sites": [["Au", "2a", 0, 0, 0], ["Au", "4i", 0, 0.324, 0], ["Au", "4j", 0, 0.1692, 0.5], ["Bi", "2c", 0.5, 0, 0.5]], "relaxed_in": "r²SCAN", "starting_structure": "a calculated one from the Alexandria database"}, "ground_state": {"method": "r²SCAN", "program": "our DFT code", "energy_above_hull_meV_per_atom": 89, "magnetic_order": "none"}, "run_times": {"this_property": ["Our DFT code, r²SCAN single point with Bader charges (6 atoms, 768 k-points): 18 s on 4 vCPUs (AMD EPYC)."]}}